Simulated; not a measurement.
{"formula": "SnS", "space_group": "Pnma", "property": "point defect", "of": {"defect": "interstitial S"}, "method": {"name": "HSE06 supercell at one k-point, with the atoms held where r²SCAN+rVV10 left them after a search in PBEsol, and corrected for its size", "program": "VASP 6.6.1, with our DFT code for the band gap and the permittivities, our DFT code for the step to the valence-band top, and pydefect 0.10.1 for the correction", "known_error": "This sort of defect wasn't checked systematically, but donors' levels deeper than 0.1 eV were 0.3 eV from measured ones on average, and anion vacancies' 0.5 eV. Any check of this hybrid's levels against measurement, here or in the notes, used r²SCAN's step from the supercell's highest filled level to the valence-band top. None was repeated with the hybrid's own step, which is used here. That step is calculated in our DFT code, and is taken to be the same in VASP. At its one k-point the perfect supercell has relaxed to a structure that differs by 0.10 Å (root mean square) from the crystal's own cell. The band edges are that cell's, and the supercell's may differ, so the levels' places in the gap are less sure."}, "notes": ["Charges from +4 to −2 were calculated, in a supercell of 48 atoms whose images lie 9.7 Å apart. There, at one mean-value k-point, away from Γ, VASP relaxed 28 defect structures with PBEsol, and then, with r²SCAN+rVV10, the best at each charge that the defect held. A relaxation stops, often at its first step in the second functional, once it is predicted to gain under 4 meV more in the first or 8 meV in the second, and that gain is counted. One that runs out of steps may have up to 50 meV left. The size correction (after Kumagai and Oba) uses a static permittivity of 23 to 33 by axis.", "Only the nearest neighbours are listed, so longer bonds may be left out."], "caution": "Some of these results are doubtful; see the notes after them.", "values": {"host_band_gap_eV": 1.18, "stable_charges": [0, -2], "further_charges_may_be_stable": true, "transition_levels": [{"charges": "0/-2", "above_valence_band_eV": 1.07, "below_conduction_band_eV": 0.11}]}, "structure": {"cell": {"a": 11.176, "b": 3.956, "c": 4.444}, "sites": [["Sn", "4c", 0.1186, 0.25, 0.1289], ["S", "4c", 0.3501, 0.25, 0.0154]], "relaxed_in": "r²SCAN+rVV10", "starting_structure": "a measured one from the Crystallography Open Database"}, "ground_state": {"method": "r²SCAN+rVV10", "program": "our DFT code", "energy_above_hull_meV_per_atom": 0, "magnetic_order": "none"}, "notes_on_the_results": {"notes": ["VASP then ran HSE06 on six of the defect's structures and on the perfect cell, with the atoms held. Those are the states that were stable in r²SCAN or might become so, and the hybrid hasn't tested any other charge. The valence-band top is the perfect cell's highest level, moved by HSE06's own step from its k-point to the true top, and the gap of 1.2 eV is HSE06's by our DFT code. These values leave out spin–orbit coupling, which narrows the ground state's gap by 0.02 eV. The step from the perfect cell's highest filled level to the valence-band top is 0.44 eV, by two HSE06 runs in our DFT code on r²SCAN+rVV10's structures: the perfect supercell at its one k-point, and the crystal's own cell on a k-mesh. Having only one k-point shifts that level, usually downwards through the exact exchange, and counting the step from it cancels that error.", "The study in r²SCAN has these doubts. At a charge of +2, but for the move of the valence-band top to HSE06's, holes are bound hardly more deeply than in the perfect crystal, if at all, and may lie on the host. So that charge isn't counted. The charge +1 misses being stable by 0.14 eV. But its hole is taken to move with the valence-band top from r²SCAN to HSE06, which adds 0.15 eV, while those at +2 aren't, in much the same structure. So it may be stable, and its energy and levels aren't settled. Whether a charge more positive than 0 is stable isn't known, since that turns on an energy that this method can't give. The hybrid ran only on its structures, so a level beside a charge of +2 isn't settled here either.", "As the Fermi level rises through the gap, the defect's charge goes from 0 to −2. (0/−2) lies 1.07 eV above the valence-band top and 0.11 eV below the conduction-band bottom. It takes more than one electron at once (negative U), and there the charge −1 lies 0.38 eV higher. No positive state was found to be stable in the gap (though the crossing (+2/0) lies only 0.02 eV inside the valence band).", "Counting from the valence-band top, the study from r²SCAN+rVV10's energies, in the same gap, has (+2/0) at 0.03 eV; (0/−2) at 1.03 eV. Not all of that study's levels are settled.", "At a charge of −2, it has 4 Sn at 2.60 to 2.69 Å and 3 S at 2.83 to 2.98 Å, and one S atom has moved 1.1 Å away from it. At a charge of 0, it has 1 S at 2.06 Å, and one S atom has moved 0.9 Å away from it.", "At a charge of +4 at least one starting structure didn't settle, or rearranged the whole cell, and is left out. That near the conduction-band bottom, and at so high a charge, (0/−2) may not lie in the gap at all, given the error of the correction for the cell's size. Not every starting structure settled in the search for a distortion that traps a hole at a charge of −2, so a lower state at a charge of −1 may have been missed.", "The remaining notes are on the crystal's structure and ground state.", "At its size, the gap in r²SCAN+rVV10 is typically 20 to 40% too narrow, by our tests, and can be under half the real one."]}, "run_times": {"this_property": ["Our DFT code, r²SCAN single point, 2 runs (8 atoms): 4 s (50 k-points) and 9 s (210 k-points) on 4 vCPUs (Intel Xeon 6975P-C).", "Our DFT code, r²SCAN single point with band energies, 5 runs (8 atoms): from 5 s (50 k-points, bands at 6 k-points) to 11 s (50 k-points, bands at 35 k-points) on 4 vCPUs, summing to 38 s.", "Our DFT code, HSE06 single point with band energies (8 atoms, 72 k-points, bands at 8 k-points): 2.0 min on 16 vCPUs (AMD EPYC).", "Our DFT code, r²SCAN DFPT Γ-point phonons, permittivity and Born charges with their ground state (8 atoms, 120 k-points, 360-point k-mesh for the density and further k-points of its own for the field's response): 6.5 min on 4 vCPUs (Intel Xeon Platinum 8488C).", "pydefect, finite-size charge corrections, 33 runs: 2 to 3 s each on 4 vCPUs (AMD EPYC), summing to 71 s.", "Our DFT code, HSE06 single point of the perfect supercell for the step to the valence-band top (48 atoms, 1 k-point): 14 s on 16 vCPUs (Intel Xeon).", "Our DFT code, HSE06 single point with band edges for the step to the valence-band top (8 atoms, 126 k-points): 14 s on 16 vCPUs (Intel Xeon).", "Its runs, timed or not, include those on the perfect crystal, and the semilocal search for the defect's structures."]}}